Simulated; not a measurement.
{"formula": "CaLa2MoO6", "space_group": "P2_1/c", "property": "refractive index and optical absorption", "method": {"name": "r²SCAN+U by independent particles, moved to HSE06's gap, without excitons, local fields, phonons or spin–orbit coupling", "program": "dft", "known_error": "We have no test on magnets, and in our tests on 54 other crystals with direct gaps over 1.2 eV, it missed the refractive index measured below the gap by 3% on average."}, "notes": ["Those differ slightly, which adds to the error of any difference between the runs, and can by itself fail a check.", "In a magnet one shift for all transitions is crude, and those within an ion's own shell, which colour many such crystals, are missing. r²SCAN+U misplaces the f levels of La, so the transitions from or to them are unreliable.", "The onsets share the error of HSE06's gap. In our one test on a magnet of a 4d or 5d metal HSE06's gap was about 2 eV wider than the measured one, and in 44 magnetic insulators of 3d metals it missed by 0.7 eV on average.", "The remaining notes are on the crystal's structure and ground state.", "The gap in r²SCAN+U may be too narrow, but a U on Mo or W can also open a gap in a crystal that is really a metal.", "r²SCAN+U can choose the wrong magnetic order, or give one to a crystal that really has none."], "caution": "Some of these results are doubtful; see the notes after them.", "structure": {"cell": {"a": 5.756, "b": 5.966, "c": 10.032, "beta": 125.34}, "sites": [["Ca", "2a", 0, 0, 0], ["La", "4e", 0.2649, 0.0548, 0.7468], ["Mo", "2d", 0.5, 0, 0.5], ["O", "4e", 0.1531, 0.044, 0.2675], ["O", "4e", 0.2628, 0.6866, 0.0585], ["O", "4e", 0.386, 0.2179, 0.0636]], "relaxed_in": "r²SCAN+U (U = 2.7 eV on Mo)", "starting_structure": "a calculated one from the Alexandria database"}, "values": {"refractive_index_at_long_wavelengths": 2.17, "electronic_permittivity": 4.69, "refractive_index_at_589_nm": 2.28, "refractive_index_at_589_nm_by_polarisation": {"at 7° from a": 2.23, "along b": 2.28, "nearly perpendicular to the ab plane": 2.32}, "birefringence_at_long_wavelengths": 0.036, "birefringence_at_589_nm": 0.09, "abbe_number": null, "onset_of_direct_absorption_at_1_per_μm_eV": 2.1, "onset_above_band_gap_eV": 0.19, "onset_of_direct_absorption_at_10_per_μm_eV": 4.01, "direct_absorption_at_589_nm_per_μm": 1.0, "efficiency_of_an_ideal_solar_cell_0.5_μm_thick_by_direct_absorption_percent": 8.1}, "ground_state": {"method": "r²SCAN+U", "program": "dft", "energy_above_hull_meV_per_atom": 1, "magnetic_order": "antiferromagnetic"}, "notes_on_the_results": {"notes": ["Every transition is moved up by 0.24 eV, which makes the least direct gap 1.92 eV, as in HSE06. That is also its band gap, to within 0.02 eV.", "The transition across r²SCAN+U's least direct gap is forbidden or nearly so: its Kane energy 2|p|²/m is under 0.01 eV. No transition at that point up to 3.0 eV higher has a mean Kane energy of 1 eV.", "The polarisations' onsets lie close together: their spread, from where one reaches 1 per μm to where all do, is 0.08 eV.", "Up to 9 eV, the mean ε₂, smoothed, has peaks of 0.24 at 2.2 eV, 0.19 at 3.1 eV, 2.1 at 4.3 eV and 4.6 at 6.4 eV.", "Light of 589 nm lies above the direct gap, so the index there is the real part of a complex one, which we haven't tested and which can change fast with the wavelength. The mean index rises by 0.0186 from 656 to 486 nm, for an Abbe number of 68.8, which doesn't count, since the crystal absorbs at or near those wavelengths.", "Sunlight (AM1.5G) offers 16.6 mA/cm² above the band gap of 1.91 eV, of which a film 500 nm thick on a mirror, with no reflection at its front, absorbs 5.5. With only the radiative loss of a perfect absorber with that gap, a film's efficiency would be 8.1%.", "HSE06 can hold up moments and open a false gap in a compound of a 4d or 5d metal that is really a metal, as many ruthenates and molybdates are."]}, "run_times": {"this_property": ["HSE06 single point with band energies (40 atoms, 12 k-points, bands at 7 k-points, spin-polarised): 2.9 min on 32 vCPUs (AMD EPYC).", "PBEsol+U single point, 2 runs (40 atoms, 4 k-points, spin-polarised): 22 to 27 s each on 4 vCPUs (AMD EPYC).", "PBEsol+U search for the lowest filling of the orbitals (40 atoms, 4 k-points, spin-polarised, light settings): 4.0 min on 4 vCPUs (AMD EPYC).", "HSE06 single point with band energies (40 atoms, 12 k-points, bands at 7 k-points, spin-polarised): 20 min on 32 vCPUs (AMD EPYC).", "r²SCAN+U single point with independent-particle optics, 2 runs (40 atoms, 80 k-points, spin-polarised): 4.5 min (1 k-point for the optics, 193 empty bands) and 97 min (256 empty bands) on 16 vCPUs (AMD EPYC).", "Together these used 40 vCPU-hours."]}}